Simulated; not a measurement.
{"formula": "Fe3Te2", "space_group": "Ibam", "property": "magnetic ground state among collinear orders", "method": {"name": "r²SCAN+rVV10", "program": "dft", "known_error": "On metals of V to Ni other than oxides and halides in our tests, it told rightly whether a magnet has a net moment or is an antiferromagnet in 82 of 96, made strong magnets' net moments 14% too large on average, and gave moments to 13 of 22 that have no magnetic order. Its competing phases and elements may have used any of our builds. Put on one zero, their energies agreed within 0.13 meV per atom in nine of ten, but about one magnetic run in fifty ended in another state."}, "notes": ["The moments are spins alone, and a site's is that within a sphere whose radius is about 0.4 of its atom's shortest bond.", "A label such as Fe1 counts that element's sites, in the structure's order.", "The values with spin–orbit coupling rest on a further run, with no atom moved and the spins started along c. All the others leave it out.", "Plain r²SCAN's moments in the antiferromagnetic metals that we tested were about right where the measured ones are large, but 1 to 2 μB too high where those are about 2 μB or less. Plain r²SCAN also gives moments, small or large, to many metals that have no magnetic order.", "r²SCAN puts the magnetic metals Cr, Fe and Co too low in energy beside many of their compounds, so this crystal's energy above the hull may be too high."], "caution": "Some of these results are doubtful; see the notes after them.", "structure": {"cell": {"a": 6.235, "b": 14.088, "c": 4.691}, "sites": [["Fe", "4a", 0, 0, 0.25], ["Fe", "8j", 0.1416, 0.4439, 0], ["Te", "8j", 0.2402, 0.1365, 0]], "relaxed_in": "r²SCAN+rVV10", "starting_structure": "a calculated one from the Alexandria database"}, "values": {"magnetic_order": "antiferromagnetic", "kind_of_order_is_decided_in_this_method": true, "net_moment_μB_per_formula_unit": 0.0, "site_moments_μB": {"Fe1": [2.81, -2.81], "Fe2": [2.96, -2.96]}, "with_spin_orbit": {"sizes_of_spin_moments_μB": {"Fe": {"from": 2.82, "to": 2.97}}}, "without_it_on_the_same_k_points": {"sizes_of_spin_moments_μB": {"Fe": {"from": 2.82, "to": 2.97}}}, "list_of_orders": [{"order": "the ground state's order (spins opposed in none of the Fe1–Fe1 pairs at 2.34 Å, none of the Fe2–Fe2 pairs at 2.37 Å, none of the Fe1–Fe2 pairs at 2.65 Å and all of the Fe2–Fe2 pairs at 6.13 Å)", "energy_meV_per_magnetic_atom": -4.4}, {"order": "parallel spins", "energy_meV_per_magnetic_atom": 0}, {"order": "spins opposed in half of the Fe1–Fe1 pairs at 2.34 Å, none of the Fe2–Fe2 pairs at 2.37 Å, 1/4 of the Fe1–Fe2 pairs at 2.65 Å and half of the Fe2–Fe2 pairs at 6.13 Å", "energy_meV_per_magnetic_atom": 27}, {"order": "spins opposed in all of the Fe1–Fe1 pairs at 2.34 Å, none of the Fe2–Fe2 pairs at 2.37 Å, half of the Fe1–Fe2 pairs at 2.65 Å and none of the Fe2–Fe2 pairs at 6.13 Å", "energy_meV_per_magnetic_atom": 166}]}, "ground_state": {"method": "r²SCAN+rVV10", "program": "dft", "energy_above_hull_meV_per_atom": 70}, "notes_on_the_results": {"notes": ["By their coarse meshes of k-points, the list's energies can be several meV off.", "Another structure of this formula, one built by analogy in space group P2_1/m, lies 12 meV per atom below the crystal.", "Spins are parallel out to 5.39 Å, and opposed in all of the Fe2–Fe2 pairs at 6.10 Å and in none of the Fe1–Fe1 pairs at 6.23 Å.", "This is the lowest state found from 23 collinear starts. The list's distances and energies, per Fe, are from rougher runs with fewer k-points, on the structure relaxed from parallel spins. With the two compared states relaxed and with the full k-points, this state lies 4.2 meV per Fe below parallel spins. The list leaves out further states, from +118 up."]}}